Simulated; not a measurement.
{"formula": "Cu2Hg0.75Fe0.25SiS4", "space_group": "Pmn2_1", "property": "random alloy", "of": {"alloy": "Cu2Hg1-xFexSiS4", "x": 0.25}, "method": {"name": "r²SCAN on a special quasirandom cell of 128 atoms, at 0 K and without the entropy of mixing; the gap is HSE06's without spin–orbit coupling, from that cell's highest filled level to its lowest empty one", "program": "The DFT code, and icet 4.0 for the arrangement", "known_error": "In our tests on 44 magnetic insulators of 3d metals, HSE06 missed the measured gap, mostly an edge of absorption, by 0.7 eV on average, and was usually too wide."}, "notes": ["The gap is that of one small arrangement, whose outermost levels may lie on a few atoms, so it can differ in a larger cell.", "In our tests two codes' mixing energies differed by up to 1.3 meV per atom, which here would be 0.06 eV in the interaction parameter.", "Without a U, r²SCAN's gap in a compound with moments on an open d shell can be several times too narrow, or missing.", "r²SCAN can choose the wrong magnetic order for an end member, or give one to a crystal that really has none.", "Spin–orbit coupling is left out, which may narrow the gap.", "The cell holds only 4 Fe atoms, so it is a rough stand-in for a random alloy.", "The distances are means over each shared site's 4 nearest atoms."], "structure": {"cell": {"a": 7.551, "b": 6.421, "c": 6.229}, "sites": [["Cu", "4b", 0.2489, 0.1732, 0], [{"Hg": 0.75, "Fe": 0.25}, "2a", 0, 0.3479, 0.4994], ["Si", "2a", 0, 0.6784, 0.0071], ["S", "2a", 0, 0.3561, 0.0991], ["S", "2a", 0, 0.7039, 0.6635], ["S", "4b", 0.2264, 0.8383, 0.1342]], "relaxed_in": "r²SCAN", "starting_structure": "one between the relaxed Cu2HgSiS4 and Cu2FeSiS4, both begun in the structure of Cu2HgSiS4, which is a calculated one from the Materials Project"}, "values": {"band_gap_eV": 1.87, "mixing_energy_meV_per_atom": 2.8, "interaction_parameter_eV_per_shared_site": 0.121, "formation_energy_eV_per_atom": -0.511, "net_spin_moment_μB_per_atom": 0.0, "mean_sizes_of_spin_moments_in_atomic_spheres_μB": {"Fe": 3.25}, "density_g_per_cm3": 4.92, "volume_Å3_per_atom": 18.88, "volume_above_vegards_law_percent": 0.0, "mean_nearest_neighbour_distances_Å": {"Hg–S": 2.57, "Fe–S": 2.36}}, "ground_state": {"method": "r²SCAN", "program": "dft", "energy_above_hull_meV_per_atom": 9}, "notes_on_the_results": {"notes": ["Among measured and predicted phases the hull is of Cu2HgSiS4 (Pmn2_1), Cu3SiS4 (I-42m), CuFeS2 (I-42d), SiS2 (Ibam) and Hg, and lies 6 meV per atom below the end members in this structure, from which the mixing energy is taken.", "The cell's spins were started in the antiferromagnetic order that was found for Cu2FeSiS4. No other start was tried, so a lower state may exist, and a real alloy's spins may be disordered. The mixing energy is taken from each end member's own lowest state, which for Cu2HgSiS4 has no moments.", "The structure is the supercell's average, in Cu2HgSiS4's symmetry, and the atoms lie up to 0.19 Å from its sites. A learned potential took the relaxation's first steps, and DFT finished it.", "The formation energy is relative to fcc Cu, ferromagnetic bcc Fe, solid Hg, diamond Si and orthorhombic S₈."]}, "run_times": {"this_property": ["r²SCAN single point, 4 runs (16 atoms): from 17 s (36 k-points) to 40 s (192 k-points) on 4 vCPUs (AMD EPYC), summing to 1.8 min.", "r²SCAN relaxation (16 atoms, 72 k-points, 5 steps): 10 s on 16 vCPUs (AMD EPYC).", "r²SCAN single point with band energies (16 atoms, 72 k-points, bands at 95 k-points): 18 s on 16 vCPUs (AMD EPYC).", "r²SCAN single point with band energies (16 atoms, 72 k-points, bands at 4 k-points): 21 s on 4 vCPUs (AMD EPYC).", "r²SCAN+SOC single point with band energies (16 atoms, 36 k-points, bands at 12 k-points): 22 s on 16 vCPUs (AMD EPYC).", "The learned potential PET-OMat, first guess at the structure, which DFT may not use (16 atoms): 7 s on 4 vCPUs (Intel Xeon).", "r²SCAN single point, 8 runs (16 atoms): from 11 s (48 k-points, light settings) to 40 s (48 k-points, spin-polarised, light settings) on 4 vCPUs, summing to 3.2 min.", "r²SCAN single point, 14 runs (spin-polarised): from 17 s (32 atoms, 24 k-points, light settings) to 14 min (128 atoms, 3×3×3 k-mesh) on 16 vCPUs (Intel Xeon), summing to 19 min.", "r²SCAN relaxation, 3 runs (spin-polarised): from 12 s (16 atoms, 36 k-points, 5 steps) to 7.0 min (128 atoms, 8 k-points, 4 steps) on 16 vCPUs, summing to 7.7 min.", "r²SCAN single point with band energies, 5 runs (spin-polarised): from 60 s (32 atoms, 75 k-points, bands at 15 k-points) to 36 min (128 atoms, 3×3×3 k-mesh, bands at 38 k-points) on 16 vCPUs (Intel Xeon), summing to 62 min.", "The learned potential PET-OMat, relaxations of the shaken end members, with the choice of their supercell (128 atoms): 47 s on 4 vCPUs (AMD EPYC).", "icet and the learned potential PET-OMat, search for a special quasirandom structure, and its relaxation to start DFT from (128 atoms): 44 s on 4 vCPUs (AMD EPYC).", "HSE06 single point with band energies (128 atoms, 4 k-points, bands at 2 k-points, spin-polarised): 17 min on 32 vCPUs (Intel Xeon).", "Together these used 33 vCPU-hours.", "Of these, the runs added for a random alloy's supercell (methods run: r²SCAN, a learned potential, HSE06) used 33 vCPU-hours.", "A calculation may also rest on runs that weren't added for it.", "Its runs, timed or not, include those on its pure end members."]}}